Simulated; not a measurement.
{"formula": "FeSn2F6", "space_group": "P-1", "property": "lattice thermal conductivity", "of": {"temperature_K": 300}, "method": {"name": "the phonons' Boltzmann equation with three-phonon, four-phonon and isotope scattering but none by spins, and wave-like tunnelling between branches, on forces from r²SCAN+U+rVV10", "program": "The DFT code, phono3py 4.13 and FourPhonon 1.3, with our own scripts for the force constants", "known_error": "In our tests near 300 K, some in PBEsol, crystals that were too anharmonic for this method or had imaginary modes came out at 0.3 to 4 times the measured value."}, "notes": ["The crystal is taken as perfectly ordered, and any mixing of its elements on one kind of site, as in a solid solution, would usually lower the conductivity, and greatly if their masses differ widely.", "The forces are those of the antiferromagnetic state that was calculated, at 0 K. Heat that the spins carry is left out, and so is their scattering of phonons. That scattering would lower the lattice's part, above all where the spins are disordered. In our test at 300 K, MnF₂, MnO and MnTe, and NiO and Fe₂O₃ with a U, came out at 0.7 to 1.4 times their measured conductivities, but Cr₂O₃ at 3.4 times.", "An element's sites are numbered in the order in which the structure lists them.", "Wavevectors q are in the reciprocal axes of the conventional cell.", "The values leave out spin–orbit coupling.", "The remaining notes are on the crystal's structure and ground state.", "In our tests on five chlorides and bromides, the gap in r²SCAN with a U was up to 1.5 eV too narrow. We have tested no fluoride, whose gap may be several eV too narrow.", "r²SCAN+U+rVV10 can choose the wrong magnetic order, or give one to a crystal that really has none."], "caution": "Some of these results are doubtful; see the notes after them.", "structure": {"cell": {"a": 4.205, "b": 5.938, "c": 5.981, "alpha": 61.4, "beta": 90.04, "gamma": 89.73}, "sites": [["Fe", "1a", 0, 0, 0], ["Sn", "2i", 0.1612, 0.3372, 0.3306], ["F", "2i", 0.2021, 0.3699, 0.8879], ["F", "2i", 0.2054, 0.8896, 0.7634], ["F", "2i", 0.2007, 0.7378, 0.3666]], "relaxed_in": "r²SCAN+U+rVV10 (U = 2.5 eV on Fe)", "starting_structure": "a calculated one from the Alexandria database"}, "values": {"conductivity_W_per_m_K": null}, "ground_state": {"method": "r²SCAN+U+rVV10", "program": "dft", "energy_above_hull_meV_per_atom": 85, "magnetic_order": "antiferromagnetic"}, "notes_on_the_results": {"notes": ["The conductivity isn't settled, since at 300 K the calculated widths of its phonons are on average 13.2% of their frequencies, and we trust this perturbation theory only up to 8%. The fitted force constants give no imaginary phonon.", "Much of the heat would pass by tunnelling between modes, which this method overestimates in a crystal of weakly bound layers, chains or molecules. The solution itself came to 1.15 W/(m K), as a mean over directions. That and the figures below may be far off, and count as no values. In our tests, crystals that were too anharmonic mostly came out at 0.4 to 0.9 times their measured conductivities, but CuI at 4 times. The force constants were fitted to the forces in 78 randomly displaced supercells, with Born charges found by perturbation theory with PBEsol+U, on the crystal as relaxed in that, with a U of 3.5 eV on Fe.", "By direction, the solution came to 0.66 W/(m K) along a, 1.47 along b and 1.40 along c, and its principal values are 0.66, 1.31 and 1.49. The lowest lies 2° from a. The lowest isn't settled, since much of it is tunnelling between modes, which this method overestimates across weakly bound layers or chains.", "The heat capacity is 2.58 MJ/(m³ K). In displacements as large as classical thermal motion's, the cubic forces are 22% of the harmonic ones. The strongest bonds set that figure, which says little of a loosely held atom. Over all the modes, most of which carry little heat, the phonons' widths are on average 13.2% of their frequencies. Four-phonon collisions make 20% of the scattering of those that carry the heat.", "Half of the heat is carried by phonons below 39 cm⁻¹, and nine tenths below 239, in a spectrum that reaches 447. Half is carried by free paths of over 4.2 nm, in modes that hold 1.5% of the heat capacity. Half is carried by phonons that are faster than 1.7 km/s, and half by those that live longer than 2.5 ps. These medians follow whichever modes still carry the heat, so more scattering can raise them.", "By frequency, in steps of 50 cm⁻¹ from zero, the shares of the heat are 63, 15, 6, 3, 4, 4 and 2%, with 3% above 350. By branch, counted from the lowest at each wavevector, the first 6 carry 24, 27, 18, 4, 1 and 2%, and the other 21 together 24%.", "These are the 8 modes with the largest shares of the heat on this mesh of 1,053 wavevectors, each with its number of equivalent wavevectors, its frequency, speed and lifetime, and their joint share: branch 2 at q = (1/13, 0, 0), ×2, 9 cm⁻¹, 1.6 km/s, 48 ps, 2.1%; branch 3 at q = (1/13, 0, 0), ×2, 15 cm⁻¹, 2.4 km/s, 15 ps, 1.4%; branch 2 at q = (0, 0, 1/9), ×2, 15 cm⁻¹, 2.2 km/s, 15 ps, 1.3%; branch 3 at q = (0, 1/9, 0), ×2, 29 cm⁻¹, 3.9 km/s, 4.7 ps, 1.3%; branch 3 at q = (0, 1/9, 1/9), ×2, 29 cm⁻¹, 3.8 km/s, 4.7 ps, 1.3%; branch 1 at q = (1/13, 0, 0), ×2, 9 cm⁻¹, 1.4 km/s, 37 ps, 1.2%; branch 2 at q = (1/13, 0, 1/9), ×2, 19 cm⁻¹, 2.0 km/s, 18 ps, 1.2%; branch 3 at q = (0, 0, 1/9), ×2, 27 cm⁻¹, 3.6 km/s, 4.2 ps, 1.0%. The modes nearest Γ also stand for the longer waves that the mesh misses, so their shares, and those of the lowest frequencies, depend on the mesh. The four-phonon rates are sampled at random, so the lifetime and share of a mode that is scattered mostly that way can be far off.", "It would be 15% higher without four-phonon scattering, the same with one isotope of each element, and the same by relaxation times, which treat every collision as resisting the flow. Tunnelling between modes gives 47% of it, or 0.54 W/(m K), which is left out of the shares of the heat above. Our own correction for the longest sound waves, which phono3py's mesh samples poorly, gives 6% of the conductivity. In grains of 100 nm, whose walls scatter every phonon, it is 1.10 W/(m K), or 96% as much. That includes 0.54 W/(m K) of tunnelling, which was calculated again with the walls' scattering added to the modes' widths. Of the heat in those grains, tunnelling aside, half is carried below 42 cm⁻¹ and nine tenths below 247, and the lowest three branches carry 66%. Tunnelling isn't calculated again for the mean values without four-phonon scattering and with one isotope of each element, but is held at 0.54 W/(m K).", "By the fitted force constants, the lowest optical mode at Γ is 78 cm⁻¹, moving the atoms mostly along a, with 85% of its kinetic energy on Sn and 15% on F; and the lowest mode of the waves that double the cell, at q = (1/2, 1/2, 1/2), is 29 cm⁻¹, with 65% of its kinetic energy on F (34% on F2 and 24% on F3) and 26% on Fe. Under 40 cm⁻¹ the fit can be off by tens of cm⁻¹, and can hide a weak instability. A mode can be low because its atoms are heavy, so these shares needn't show which atom is held most loosely.", "At 300 K its phonons are strongly damped. Heat then also shifts their frequencies, which is left out, and can change the value by a third or more.", "A separate calculation of its harmonic spectrum, by frozen waves, found no imaginary mode at its own wavevectors.", "The remaining notes are on the crystal's structure and ground state.", "Another structure of this formula, one from Alexandria in space group P2_1/c, lies 34 meV per atom below the crystal."]}, "run_times": {"this_property": ["Drawing of randomly displaced supercells: 2 s on 4 vCPUs (Intel Xeon).", "r²SCAN+U+rVV10 single point, 82 runs (spin-polarised): from 21 s (54 atoms, 4 k-points) to 1.9 min (72 atoms, 4 k-points) on 16 vCPUs (AMD EPYC), summing to 79 min.", "PBEsol+U single point, 4 runs (18 atoms, spin-polarised): from 10 s (3×3×3 k-mesh, light settings) to 32 s (48 k-points) on 4 vCPUs (AMD EPYC), summing to 70 s.", "PBEsol+U search for the lowest filling of the orbitals, 2 runs (18 atoms, 12 k-points, spin-polarised, light settings): 9 to 18 s each on 4 vCPUs (AMD EPYC).", "PBEsol+U relaxation, 2 runs (18 atoms, spin-polarised): 21 s (48 k-points, 8 steps) and 22 s (150 k-points, 2 steps) on 16 vCPUs (AMD EPYC).", "PBEsol+U single point with band energies, 3 runs (18 atoms, 150 k-points, spin-polarised): from 16 s (bands at 40 k-points) to 27 s (bands at 181 k-points) on 16 vCPUs (AMD EPYC), summing to 61 s.", "PBEsol+U DFPT permittivity and Born charges with their ground state (18 atoms, 48 k-points, further k-points of its own for the field's response, spin-polarised): 67 s on 16 vCPUs (AMD EPYC).", "phono3py and FourPhonon, phonon Boltzmann transport with three-phonon scattering and randomly sampled four-phonon processes, after a fit of force constants to given forces (9 atoms, 1,053 three-phonon q-points): 9.8 min on 16 vCPUs (AMD EPYC).", "Together these used 25 vCPU-hours."]}}